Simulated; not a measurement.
{"formula": "Au2O(SeO3)2", "space_group": "Pba2", "property": "one free layer's structure and bands, and the energy to peel it off the crystal", "method": {"name": "r²SCAN+rVV10", "program": "dft", "known_error": "In our tests its exfoliation energies lay within the wide scatter of measurements for three crystals and 35% under the one measurement for a fourth, the gaps of 11 monolayers were on average a fifth narrower than tunnelling spectra give on a substrate (which itself narrows them), and the ionisation energies of three dichalcogenides were within 0.15 eV of the usual values on a substrate, so that with the narrow gaps their affinities came out 0.4 to 0.6 eV too large, while wide-gap BN's ionisation energy was 1.5 eV too small."}, "notes": ["A layer's two faces differ, and the crystal's layers all point one way, so the free layer's energy includes that of the field across it, which the crystal lacks.", "The layer is polar, so its ionisation energies and affinities are for its lower face and then its upper one, by the heights in its structure.", "The layer's values leave out spin–orbit coupling, which can narrow a gap by several tenths of an eV, and move its edges, where they have Au states.", "The shortest contact between the crystal's layers is Se–O.", "The layer was relaxed with about 14 Å of vacuum between its images, keeping its symmetry, and wasn't tested for distortions or unstable vibrations. Its cell is converged to about 0.3% by its stress, with any steps made between relaxations in fixed cells.", "The space group and the ground state are the bulk crystal's, as are the sizes of the errors in the later notes, though their warnings about the method hold for the layer too.", "The remaining notes are on the crystal's structure and ground state.", "In our tests on compounds of Rh, Ir, Pd, Pt or Au with oxygen or a halogen, the gap in r²SCAN+rVV10 was typically 30 to 50% narrower than HSE06's, which may itself be too wide."], "caution": "Some of these results are doubtful; see the notes after them.", "structure": {"free_layer": {"layer_group_in_its_standard_setting": "pba2", "cell": {"a": 7.088, "b": 11.121, "gamma": 90.0}, "columns": ["element", "x", "y", "height_Å"], "atoms": [["Au", 0.194, 0.94, -0.118], ["Au", 0.306, 0.44, -0.118], ["Au", 0.694, 0.56, -0.118], ["Au", 0.806, 0.06, -0.118], ["Se", 0.1017, 0.6681, 0.929], ["Se", 0.3983, 0.1681, 0.929], ["Se", 0.6017, 0.8319, 0.929], ["Se", 0.8983, 0.3319, 0.929], ["O", 0.0, 0.0, -1.317], ["O", 0.5, 0.5, -1.317], ["O", 0.1558, 0.5885, -0.488], ["O", 0.3442, 0.0885, -0.488], ["O", 0.6558, 0.9115, -0.488], ["O", 0.8442, 0.4115, -0.488], ["O", 0.0258, 0.7977, 0.159], ["O", 0.4742, 0.2977, 0.159], ["O", 0.5258, 0.7023, 0.159], ["O", 0.9742, 0.2023, 0.159], ["O", 0.1191, 0.383, 1.317], ["O", 0.3809, 0.883, 1.317], ["O", 0.6191, 0.117, 1.317], ["O", 0.8809, 0.617, 1.317]], "relaxed_in": "r²SCAN+rVV10"}, "bulk_crystal": {"cell": {"a": 6.911, "b": 11.419, "c": 3.977}, "sites": [["Au", "4c", 0.1927, 0.0645, 0], ["Se", "4c", 0.1059, 0.3271, 0.2644], ["O", "2a", 0, 0, 0.6879], ["O", "4c", 0.0324, 0.2107, 0.0148], ["O", "4c", 0.1223, 0.6247, 0.3614], ["O", "4c", 0.1587, 0.4173, 0.9298]], "relaxed_in": "r²SCAN+rVV10", "starting_structure": "a calculated one from the Materials Project"}}, "values": {"exfoliation_energy_meV_per_Å2": 31.3, "exfoliation_energy_meV_per_atom": 112, "layer_band_gap_eV": 1.79, "layer_gap_is_direct": true, "layer_valence_top_at": "Γ", "layer_conduction_bottom_at": "Γ", "layer_ionisation_energy_eV": [7.57, 5.78], "layer_electron_affinity_eV": [5.78, 3.99], "layer_step_in_vacuum_level_eV": 1.79, "layer_magnetic_order": "none", "layer_thickness_between_outermost_nuclei_Å": 2.63, "layer_strain_when_freed_percent": {"least": -2.6, "greatest": 2.6}, "layer_spacing_in_the_crystal_Å": 3.98, "shortest_contact_between_layers_Å": 2.86}, "ground_state": {"method": "r²SCAN+rVV10", "program": "dft", "energy_above_hull_meV_per_atom": 5, "magnetic_order": "none"}, "notes_on_the_results": {"notes": ["Where the edges lie is less sure than the gap, since other valleys may come close.", "The layer's gap in HSE06 isn't given, since that is set up only for a layer with a gap of its own whose two faces' vacuum levels differ by under 0.5 eV.", "In the DFT code's r²SCAN+rVV10, with no dipole correction, the layer's gap is 1.83 eV with spin–orbit coupling and 1.80 eV without. Without the dipole correction, the field of the layer's images can move both these results, so neither can be set against the 1.79 eV that it has with that correction.", "The gap with spin–orbit coupling isn't given as a value, since its run lacks a dipole correction."]}, "run_times": {"this_property": ["r²SCAN+rVV10 single point, 7 runs (22 atoms): from 22 s (8 k-points, cell with vacuum) to 33 s (56 k-points) on 4 vCPUs (AMD EPYC), summing to 3.1 min.", "r²SCAN+rVV10 single point, 2 runs (22 atoms, 56 k-points): 13 to 14 s each on 16 vCPUs (AMD EPYC).", "r²SCAN+rVV10 relaxation in a fixed cell, 5 runs (22 atoms, 8 k-points, cell with vacuum): from 12 s (5 steps) to 21 s (6 steps) on 16 vCPUs (AMD EPYC), summing to 81 s.", "r²SCAN+rVV10 single point with band energies, 4 runs (22 atoms, 8 k-points, cell with vacuum): from 13 s (bands at 8 k-points) to 28 s (bands at 24 k-points) on 16 vCPUs (AMD EPYC), summing to 88 s.", "r²SCAN+rVV10+SOC single point with band energies (22 atoms, 6 k-points, bands at 11 k-points, cell with vacuum): 76 s on 16 vCPUs (AMD EPYC).", "Together these used 85 vCPU-minutes."]}}